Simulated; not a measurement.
{"material": "Si₀.₅₃₁₂₅Ge₀.₄₆₈₇₅/Si₀.₂₅Ge₀.₇₅ on Si₀.₂₅Ge₀.₇₅(001)", "family": "junctions of silicon, germanium and tin", "design": {"substrate": "Si0.25Ge0.75", "face": "001", "first": "Si0.53125Ge0.46875", "second": "Si0.25Ge0.75"}, "junction": "Si₀.₅₃₁₂₅Ge₀.₄₆₈₇₅/Si₀.₂₅Ge₀.₇₅ on Si₀.₂₅Ge₀.₇₅(001)", "substrate": "Si0.25Ge0.75", "face": "001", "method": "VASP. Each layer is strained to the substrate's lattice and relaxed in r²SCAN+rVV10. Its band edges are HSE06's, plus the shift that spin–orbit coupling gives the valence edge in r²SCAN. A superlattice of the two, relaxed in r²SCAN, lines them up. An alloy's conduction edge is the centre of its lowest unfolded valley. Its valence edge comes from the centre of its cell's three top levels, split again by the standard three-band formula, with its parents' calculated splitting under this strain and the cell's own strength of spin–orbit coupling.", "check_against_measurements": {"summary": "Against 19 measured junctions on (001), the barrier for holes missed by 0.10 eV on average, which passed narrowly. Most were measured by only one laboratory each, 17 have pure silicon as one side, and only three differ in tin, by up to 10%. The four barriers for electrons all join silicon to alloys with at most 35% germanium, so those in germanium-rich or tin alloys are unchecked, as are junctions of germanium with its tin alloys, the (110) face and the gaps.", "properties": {"barrier for holes": {"bar": "met", "least_change_taken_as_resolved": "0.2 eV"}, "barrier for electrons": {"bar": "missed, with only four measured junctions against the six needed, though those were 0.05 eV off on average", "least_change_taken_as_resolved": "0.2 eV"}}}, "limits": "The atoms are at rest and the interfaces abrupt. Each layer is taken as coherent and uniform, whether or not it could be grown so. This method's gaps are mostly too small, by up to about 0.3 eV in cubic III–V compounds, 0.5 in cubic II–VI ones and 0.9 in ZnO, so it can close a narrow gap that is really open. Against the centre of the top levels in cells of 256 atoms, in r²SCAN without spin–orbit coupling, an alloy's valence edge was mostly within 0.04 eV, but up to 0.12 too low in alloys of very unlike anions, whose highest, partly localised level lay up to 0.18 above it. The small cell also mixes the valleys, so the conduction edge can lie 0.3 eV above the cell's lowest level, and is then uncertain by about 0.1.", "definition": "A barrier is the step in energy that a carrier meets in passing from the first layer into the second, as the mean of the superlattice's two interfaces. For electrons it is the second layer's conduction edge less the first's, and for holes the first layer's valence edge less the second's.", "barriers_eV": {"HSE06": {"electrons": 0.292, "holes": -0.122}, "HSE06 with spin–orbit coupling": {"electrons": 0.292, "holes": -0.174}}, "alignment_as_calculated": "of type II, with electrons in the first layer and holes in the second, whose edges lie 0.63 eV apart, though its smaller barrier is near enough to zero for the method's error to change the type", "first_layer": {"material": "Si0.53125Ge0.46875", "cell": "one special quasirandom structure of 32 atoms", "unstrained_a_by_Vegards_law_A": 5.534, "mean_strain_in_plane_percent": 1.12, "strain_along_growth_axis_percent": -1.09, "mean_tensile_stress_in_plane_GPa": 2.0, "mean_bond_lengths_A": {"Ge–Ge": 2.448, "Si–Ge": 2.408, "Si–Si": 2.369}, "band_gap_eV": {"HSE06": 0.833, "HSE06 with spin–orbit coupling": 0.807}, "HSE06_valleys_above_conduction_edge_eV": {"Δ": [0.23, 0.24, 0.0], "X": [0.34, 0.35, 0.14], "L": [0.52, 0.55, 0.55, 0.53], "Γ": [1.52]}, "splitting_of_top_two_valence_bands_from_its_parents_under_this_strain_eV": 0.116, "small_cells_own_highest_level_above_the_valence_edge_eV": -0.002, "structure_before_relaxing": {"cell_A": [[7.914, 0.0, 0.0], [0.0, 7.914, 0.0], [0.0, 0.0, 10.953]], "symbols": ["Ge", "Si", "Si", "Ge", "Ge", "Si", "Ge", "Si", "Ge", "Si", "Si", "Si", "Si", "Si", "Ge", "Ge", "Si", "Ge", "Si", "Si", "Si", "Ge", "Ge", "Ge", "Si", "Ge", "Si", "Ge", "Si", "Ge", "Ge", "Si"], "positions_A": [[0.0, 0.0, 0.685], [1.978, 0.0, 2.054], [1.978, 1.978, 3.423], [0.0, 1.978, 4.792], [0.0, 0.0, 6.161], [1.978, 0.0, 7.53], [1.978, 1.978, 8.899], [0.0, 1.978, 10.268], [0.0, 3.957, 0.685], [1.978, 3.957, 2.054], [1.978, 5.935, 3.423], [0.0, 5.935, 4.792], [0.0, 3.957, 6.161], [1.978, 3.957, 7.53], [1.978, 5.935, 8.899], [0.0, 5.935, 10.268], [3.957, 0.0, 0.685], [5.935, 0.0, 2.054], [5.935, 1.978, 3.423], [3.957, 1.978, 4.792], [3.957, 0.0, 6.161], [5.935, 0.0, 7.53], [5.935, 1.978, 8.899], [3.957, 1.978, 10.268], [3.957, 3.957, 0.685], [5.935, 3.957, 2.054], [5.935, 5.935, 3.423], [3.957, 5.935, 4.792], [3.957, 3.957, 6.161], [5.935, 3.957, 7.53], [5.935, 5.935, 8.899], [3.957, 5.935, 10.268]]}, "structure_after_relaxing": {"cell_A": [[7.914, 0.0, 0.0], [0.0, 7.914, 0.0], [0.0, 0.0, 10.947]], "symbols": ["Ge", "Si", "Si", "Ge", "Ge", "Si", "Ge", "Si", "Ge", "Si", "Si", "Si", "Si", "Si", "Ge", "Ge", "Si", "Ge", "Si", "Si", "Si", "Ge", "Ge", "Ge", "Si", "Ge", "Si", "Ge", "Si", "Ge", "Ge", "Si"], "positions_A": [[0.031, 0.031, 0.706], [2.005, -0.001, 2.083], [2.02, 1.982, 3.4], [0.016, 2.005, 4.756], [0.031, -0.03, 6.135], [2.008, 0.001, 7.5], [1.959, 1.983, 8.86], [0.016, 1.979, 10.262], [0.031, 3.926, 0.706], [2.009, 3.957, 2.078], [1.963, 5.931, 3.4], [0.015, 5.909, 4.756], [0.03, 3.985, 6.134], [1.983, 3.957, 7.478], [2.022, 5.932, 8.859], [0.017, 5.936, 10.262], [3.927, -0.029, 0.707], [5.908, -0.001, 2.086], [5.897, 1.982, 3.453], [3.942, 1.979, 4.79], [3.927, 0.029, 6.137], [5.905, 0.001, 7.502], [5.953, 1.984, 8.92], [3.938, 1.982, 10.313], [3.926, 3.986, 0.706], [5.904, 3.957, 2.079], [5.952, 5.931, 3.453], [3.942, 5.935, 4.791], [3.927, 3.929, 6.137], [5.932, 3.957, 7.478], [5.894, 5.931, 8.919], [3.939, 5.932, 10.31]]}}, "second_layer": {"material": "Si0.25Ge0.75", "cell": "one special quasirandom structure of 32 atoms", "unstrained_a_by_Vegards_law_A": 5.596, "mean_strain_in_plane_percent": 0.0, "strain_along_growth_axis_percent": -0.19, "mean_tensile_stress_in_plane_GPa": 0.2, "mean_bond_lengths_A": {"Ge–Ge": 2.441, "Si–Ge": 2.403, "Si–Si": 2.367}, "band_gap_eV": {"HSE06": 1.003, "HSE06 with spin–orbit coupling": 0.925}, "HSE06_valleys_above_conduction_edge_eV": {"Δ": [0.05, 0.04, 0.0], "X": [0.18, 0.15, 0.09], "L": [0.11, 0.12, 0.1, 0.13], "Γ": [0.69]}, "splitting_of_top_two_valence_bands_from_its_parents_under_this_strain_eV": 0.0, "small_cells_own_highest_level_above_the_valence_edge_eV": 0.003, "structure_before_relaxing": {"cell_A": [[7.914, 0.0, 0.0], [0.0, 7.914, 0.0], [0.0, 0.0, 11.192]], "symbols": ["Ge", "Ge", "Ge", "Ge", "Si", "Ge", "Ge", "Ge", "Ge", "Ge", "Ge", "Ge", "Si", "Si", "Ge", "Ge", "Ge", "Ge", "Ge", "Si", "Ge", "Ge", "Ge", "Ge", "Ge", "Ge", "Si", "Ge", "Si", "Ge", "Si", "Si"], "positions_A": [[0.0, 0.0, 0.7], [1.978, 0.0, 2.098], [1.978, 1.978, 3.498], [0.0, 1.978, 4.896], [0.0, 0.0, 6.296], [1.978, 0.0, 7.694], [1.978, 1.978, 9.094], [0.0, 1.978, 10.492], [0.0, 3.957, 0.7], [1.978, 3.957, 2.098], [1.978, 5.935, 3.498], [0.0, 5.935, 4.896], [0.0, 3.957, 6.296], [1.978, 3.957, 7.694], [1.978, 5.935, 9.094], [0.0, 5.935, 10.492], [3.957, 0.0, 0.7], [5.935, 0.0, 2.098], [5.935, 1.978, 3.498], [3.957, 1.978, 4.896], [3.957, 0.0, 6.296], [5.935, 0.0, 7.694], [5.935, 1.978, 9.094], [3.957, 1.978, 10.492], [3.957, 3.957, 0.7], [5.935, 3.957, 2.098], [5.935, 5.935, 3.498], [3.957, 5.935, 4.896], [3.957, 3.957, 6.296], [5.935, 3.957, 7.694], [5.935, 5.935, 9.094], [3.957, 5.935, 10.492]]}, "structure_after_relaxing": {"cell_A": [[7.914, 0.0, 0.0], [0.0, 7.914, 0.0], [0.0, 0.0, 11.171]], "symbols": ["Ge", "Ge", "Ge", "Ge", "Si", "Ge", "Ge", "Ge", "Ge", "Ge", "Ge", "Ge", "Si", "Si", "Ge", "Ge", "Ge", "Ge", "Ge", "Si", "Ge", "Ge", "Ge", "Ge", "Ge", "Ge", "Si", "Ge", "Si", "Ge", "Si", "Si"], "positions_A": [[-0.004, -0.005, 0.7], [1.989, -0.004, 2.1], [2.006, 1.983, 3.525], [-0.0, 1.983, 4.945], [-0.008, -0.012, 6.29], [1.959, -0.006, 7.651], [1.974, 2.008, 9.035], [-0.0, 1.987, 10.468], [-0.008, 3.963, 0.706], [1.984, 3.962, 2.094], [1.974, 5.932, 3.51], [-0.024, 5.93, 4.917], [0.017, 3.968, 6.311], [1.984, 3.962, 7.631], [2.005, 5.904, 9.051], [-0.023, 5.928, 10.438], [3.963, -0.035, 0.668], [5.927, -0.027, 2.13], [5.909, 1.987, 3.533], [3.957, 2.009, 4.921], [3.965, 0.02, 6.262], [5.955, -0.028, 7.68], [5.94, 1.983, 9.057], [3.958, 1.982, 10.46], [3.967, 3.992, 0.674], [5.931, 3.985, 2.125], [5.938, 5.928, 3.517], [3.979, 5.905, 4.894], [3.938, 3.94, 6.284], [5.928, 3.983, 7.657], [5.91, 5.93, 9.072], [3.979, 5.932, 10.431]]}}, "superlattice_before_relaxing": {"cell_A": [[7.914, 0.0, 0.0], [0.0, 7.914, 0.0], [0.0, 0.0, 33.178]], "symbols": ["Ge", "Si", "Si", "Ge", "Ge", "Si", "Ge", "Si", "Ge", "Si", "Si", "Si", "Si", "Si", "Ge", "Ge", "Si", "Ge", "Si", "Si", "Si", "Ge", "Ge", "Ge", "Si", "Ge", "Si", "Ge", "Si", "Ge", "Ge", "Si", "Ge", "Si", "Si", "Ge", "Ge", "Si", "Si", "Si", "Si", "Ge", "Si", "Si", "Si", "Ge", "Si", "Ge", "Ge", "Ge", "Ge", "Ge", "Si", "Ge", "Ge", "Ge", "Ge", "Ge", "Ge", "Ge", "Si", "Si", "Ge", "Ge", "Ge", "Ge", "Ge", "Si", "Ge", "Ge", "Ge", "Ge", "Ge", "Ge", "Si", "Ge", "Si", "Ge", "Si", "Si", "Ge", "Ge", "Ge", "Ge", "Ge", "Ge", "Ge", "Ge", "Ge", "Ge", "Ge", "Si", "Ge", "Ge", "Si", "Ge"], "positions_A": [[0.031, 0.031, 0.706], [2.005, 7.913, 2.083], [2.02, 1.982, 3.4], [0.016, 2.005, 4.756], [0.031, 7.884, 6.135], [2.008, 0.001, 7.5], [1.959, 1.983, 8.86], [0.016, 1.979, 10.262], [0.031, 3.926, 0.706], [2.009, 3.957, 2.078], [1.963, 5.931, 3.4], [0.015, 5.909, 4.756], [0.03, 3.985, 6.134], [1.983, 3.957, 7.478], [2.022, 5.932, 8.859], [0.017, 5.936, 10.262], [3.927, 7.885, 0.707], [5.908, 7.913, 2.086], [5.897, 1.982, 3.453], [3.942, 1.979, 4.79], [3.927, 0.029, 6.137], [5.905, 0.001, 7.502], [5.953, 1.984, 8.92], [3.938, 1.982, 10.313], [3.926, 3.986, 0.706], [5.904, 3.957, 2.079], [5.952, 5.931, 3.453], [3.942, 5.935, 4.791], [3.927, 3.929, 6.137], [5.932, 3.957, 7.478], [5.894, 5.931, 8.919], [3.939, 5.932, 10.31], [0.031, 0.031, 11.653], [2.005, 7.913, 13.031], [2.02, 1.982, 14.347], [0.016, 2.005, 15.703], [0.031, 3.926, 11.653], [2.009, 3.957, 13.025], [1.963, 5.931, 14.347], [0.015, 5.909, 15.704], [3.927, 7.885, 11.654], [5.908, 7.913, 13.033], [5.897, 1.982, 14.4], [3.942, 1.979, 15.738], [3.926, 3.986, 11.654], [5.904, 3.957, 13.026], [5.952, 5.931, 14.4], [3.942, 5.935, 15.738], [7.91, 7.909, 17.121], [1.989, 7.91, 18.521], [2.006, 1.983, 19.946], [7.913, 1.983, 21.366], [7.906, 7.902, 22.71], [1.959, 7.908, 24.072], [1.974, 2.008, 25.456], [7.914, 1.987, 26.889], [7.906, 3.963, 17.127], [1.984, 3.962, 18.515], [1.974, 5.932, 19.931], [7.89, 5.93, 21.338], [0.017, 3.968, 22.732], [1.984, 3.962, 24.052], [2.005, 5.904, 25.472], [7.891, 5.928, 26.859], [3.963, 7.879, 17.089], [5.927, 7.887, 18.551], [5.909, 1.987, 19.954], [3.957, 2.009, 21.342], [3.965, 0.02, 22.683], [5.955, 7.886, 24.101], [5.94, 1.983, 25.478], [3.958, 1.982, 26.88], [3.967, 3.992, 17.095], [5.931, 3.985, 18.546], [5.938, 5.928, 19.938], [3.979, 5.905, 21.315], [3.938, 3.94, 22.705], [5.928, 3.983, 24.078], [5.91, 5.93, 25.493], [3.979, 5.932, 26.852], [7.91, 7.909, 28.292], [1.989, 7.91, 29.692], [2.006, 1.983, 31.118], [7.913, 1.983, 32.537], [7.906, 3.963, 28.298], [1.984, 3.962, 29.686], [1.974, 5.932, 31.102], [7.89, 5.93, 32.509], [3.963, 7.879, 28.26], [5.927, 7.887, 29.723], [5.909, 1.987, 31.125], [3.957, 2.009, 32.513], [3.967, 3.992, 28.266], [5.931, 3.985, 29.717], [5.938, 5.928, 31.109], [3.979, 5.905, 32.487]]}, "superlattice_after_relaxing": {"cell_A": [[7.914, 0.0, 0.0], [0.0, 7.914, 0.0], [0.0, 0.0, 33.178]], "symbols": ["Ge", "Si", "Si", "Ge", "Ge", "Si", "Ge", "Si", "Ge", "Si", "Si", "Si", "Si", "Si", "Ge", "Ge", "Si", "Ge", "Si", "Si", "Si", "Ge", "Ge", "Ge", "Si", "Ge", "Si", "Ge", "Si", "Ge", "Ge", "Si", "Ge", "Si", "Si", "Ge", "Ge", "Si", "Si", "Si", "Si", "Ge", "Si", "Si", "Si", "Ge", "Si", "Ge", "Ge", "Ge", "Ge", "Ge", "Si", "Ge", "Ge", "Ge", "Ge", "Ge", "Ge", "Ge", "Si", "Si", "Ge", "Ge", "Ge", "Ge", "Ge", "Si", "Ge", "Ge", "Ge", "Ge", "Ge", "Ge", "Si", "Ge", "Si", "Ge", "Si", "Si", "Ge", "Ge", "Ge", "Ge", "Ge", "Ge", "Ge", "Ge", "Ge", "Ge", "Ge", "Si", "Ge", "Ge", "Si", "Ge"], "positions_A": [[0.022, 0.005, 0.728], [2.01, 7.912, 2.082], [2.016, 1.982, 3.397], [0.02, 2.005, 4.763], [0.032, 7.879, 6.133], [2.007, -0.0, 7.5], [1.957, 1.984, 8.856], [0.018, 1.98, 10.259], [0.021, 3.95, 0.724], [2.016, 3.956, 2.069], [1.974, 5.929, 3.396], [0.017, 5.908, 4.745], [0.032, 3.989, 6.131], [1.982, 3.958, 7.476], [2.022, 5.93, 8.857], [0.019, 5.935, 10.261], [3.938, 7.93, 0.713], [5.905, 7.92, 2.106], [5.901, 1.982, 3.472], [3.938, 1.979, 4.792], [3.925, 0.03, 6.14], [5.905, 0.0, 7.503], [5.954, 1.985, 8.918], [3.936, 1.986, 10.311], [3.939, 3.939, 0.697], [5.899, 3.948, 2.094], [5.941, 5.929, 3.458], [3.94, 5.934, 4.801], [3.926, 3.927, 6.138], [5.932, 3.957, 7.476], [5.893, 5.929, 8.92], [3.936, 5.929, 10.311], [0.035, 0.033, 11.648], [2.006, 7.915, 13.029], [2.021, 1.975, 14.359], [-0.0, 1.973, 15.692], [0.035, 3.925, 11.652], [2.003, 3.956, 13.039], [1.956, 5.939, 14.352], [0.007, 5.941, 15.709], [3.923, 7.885, 11.648], [5.907, 7.912, 13.015], [5.896, 1.976, 14.381], [3.959, 1.977, 15.728], [3.922, 3.987, 11.662], [5.909, 3.959, 13.023], [5.96, 5.938, 14.386], [3.951, 5.938, 15.71], [7.911, 7.893, 17.112], [1.979, 7.925, 18.53], [1.991, 1.985, 19.965], [7.91, 1.985, 21.386], [7.904, 7.897, 22.713], [1.958, 7.907, 24.072], [1.971, 2.011, 25.455], [7.913, 1.991, 26.896], [7.914, 3.978, 17.091], [1.972, 3.948, 18.518], [1.975, 5.931, 19.921], [7.889, 5.93, 21.33], [0.016, 3.974, 22.735], [1.984, 3.964, 24.05], [2.004, 5.902, 25.473], [7.889, 5.924, 26.865], [3.961, 7.937, 17.118], [5.935, 7.893, 18.556], [5.922, 1.992, 19.957], [3.96, 2.012, 21.337], [3.966, 0.02, 22.68], [5.955, 7.884, 24.103], [5.942, 1.985, 25.478], [3.957, 1.984, 26.875], [3.958, 3.935, 17.111], [5.942, 3.98, 18.531], [5.937, 5.924, 19.927], [3.98, 5.903, 21.309], [3.939, 3.941, 22.703], [5.927, 3.986, 24.078], [5.911, 5.929, 25.493], [3.98, 5.93, 26.844], [7.909, 7.908, 28.294], [1.997, 7.905, 29.682], [2.027, 1.976, 31.104], [7.923, 1.976, 32.478], [7.902, 3.964, 28.319], [2.0, 3.966, 29.69], [1.988, 5.938, 31.107], [7.891, 5.937, 32.486], [3.963, 7.876, 28.246], [5.918, 7.885, 29.715], [5.887, 1.973, 31.13], [3.948, 1.973, 32.55], [3.97, 3.995, 28.259], [5.915, 3.985, 29.735], [5.924, 5.94, 31.118], [3.979, 5.94, 32.524]]}, "run_times": ["r²SCAN+rVV10 relaxation of a strained layer in VASP, 2 runs (32 atoms): 1,394 to 1,491 s each on 16 vCPUs (AMD EPYC).", "r²SCAN and HSE06 levels of a strained layer in VASP, 2 runs (32 atoms): 1,788 to 3,359 s each on 16 vCPUs (AMD EPYC).", "r²SCAN levels of a strained layer, without and with spin–orbit coupling, in VASP, 2 runs (32 atoms): 648 to 682 s each on 16 vCPUs (AMD EPYC, Intel Xeon).", "r²SCAN relaxation of the superlattice in VASP (96 atoms): 1,024 s on 60 vCPUs (AMD EPYC)."]}